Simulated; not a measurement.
{"formula": "AcPtBr", "space_group": "P-3m1", "property": "orbital make-up of the electronic states", "method": {"name": "r²SCAN+rVV10, with Löwdin's projections of the states", "program": "our DFT code", "known_error": "In our tests on 61 crystals, our DFT code and VASP agreed within 0.05 eV on a centre and 1 point on a share nine times in ten, but another choice of orbitals often changes a share by 10 to 60% of itself, and typically moves a centre by 0.1 eV, or by 0.3 for an early metal's d and 0.7 for a metal's p."}, "notes": ["Our DFT code projects the states on free atoms' orbitals, made orthogonal by Löwdin's method, and our own script averages over energy, so counts and shares are approximate.", "A shell's centre is the mean energy of the middle 80% of its filled states, over all its element's atoms, and its marks are the means around their 10% and 90% points. Its count includes its share of the bonds, so a formally empty shell has one too.", "Energies are from the valence-band top, and states are counted down to −12 eV, or −17 for Ac 6d and Br 4p. A shell may have gaps between its marks, so its centre is a mean and needn't be a level. Weight in a distant band can pull a mark far out, and the centre too.", "The shares of the highest filled and the lowest empty state are means over any states that are degenerate with them. Those within 0.3 eV can differ, since a flatter band nearby can outweigh that state.", "The rest of the states lies in shells that aren't named, such as most elements' outer s, or in no orbital, as between the atoms. At the lowest empty state it is so large that the named shells are a poor description. Most metals' empty p shells aren't projected on, so their neighbours' counts and shares take in part of that weight.", "The d shell of Ac is wide enough to take in part of the neighbours' states, so its weight in the filled states can be too high.", "The f shell of Ac is empty in the free atom, so its count is mixed in from other states, and its weight in the filled states depends much on the projection.", "r²SCAN puts the empty f levels of Ac too low, so their share of the lowest empty states can be too high.", "These states are calculated without spin–orbit coupling, which would split Br 4p and Pt 5d.", "The remaining notes are on the crystal's structure and ground state.", "In our tests on compounds of Rh, Ir, Pd, Pt or Au with oxygen or a halogen, the gap in r²SCAN+rVV10 was typically 30 to 50% narrower than HSE06's, which may itself be too wide."], "values": {"filled_shells": {"Pt 5d": {"electrons_per_atom": 9.0, "centre_eV": -2.67, "lower_mark_eV": -4.2, "upper_mark_eV": -0.8}, "Ac 6d": {"electrons_per_atom": 1.8, "centre_eV": null, "lower_mark_eV": null, "upper_mark_eV": -0.4}, "Ac 5f": {"electrons_per_atom": 0.4, "centre_eV": -2.88, "lower_mark_eV": -4.4, "upper_mark_eV": -0.6}, "Br 4p": {"electrons_per_atom": 5.3, "centre_eV": -3.94, "lower_mark_eV": -4.6, "upper_mark_eV": -3.1}}, "shares_within_0.3_eV_of_the_valence_band_top_percent": {"Pt 5d": 49, "Ac 6d": 25, "Br 4p": 4, "Ac 5f": 3, "the rest": 19}, "shares_within_0.3_eV_of_the_conduction_band_bottom_percent": {"Ac 6d": 45, "Pt 5d": 14, "Ac 5f": 9, "Br 4p": 6, "the rest": 27}, "shares_of_the_highest_filled_state_percent": {"Ac 6d": 40, "Pt 5d": 28, "Br 4p": 4, "Ac 5f": 4, "the rest": 25}, "shares_of_the_lowest_empty_state_percent": {"Ac 5f": 14, "Ac 6d": 10, "Br 4p": 9, "Pt 5d": 8, "the rest": 59}}, "structure": {"cell": {"a": 4.484, "c": 10.852}, "sites": [["Pt", "2d", "1/3", "2/3", 0.0358], ["Ac", "2c", 0, 0, 0.1867], ["Br", "2d", "1/3", "2/3", 0.6361]], "relaxed_in": "r²SCAN+rVV10", "starting_structure": "a calculated one from the Alexandria database"}, "ground_state": {"method": "r²SCAN+rVV10", "program": "our DFT code", "energy_above_hull_meV_per_atom": 54, "magnetic_order": "none"}, "notes_on_the_results": {"notes": ["Part of Ac 6d lies far down, among the s bands, which pull its lower mark down to −9.2 eV, and can pull its centre too, which comes out at −3.22 eV, so neither is given as a value.", "The remaining notes are on the crystal's structure and ground state.", "The crystal's relaxation began in space group C2/m with 6 atoms in the primitive cell, and ended within 0.03 Å of the higher symmetry of space group P-3m1."]}, "run_times": {"this_property": ["Our DFT code, r²SCAN+rVV10 single point with density of states (6 atoms, 147 k-points, 980-point k-mesh for the density of states): 22 s on 16 vCPUs (Intel Xeon)."]}}